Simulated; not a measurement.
{"material": "amorphous Al₄₇Si₂₁Hf₁₉Ti₁₃ oxide", "nominal_atomic_percent": {"Al": 17.0, "Hf": 6.87, "O": 63.83, "Si": 7.59, "Ti": 4.7}, "how_its_cells_were_made": "The learned potential PET-MAD-S 1.6 cooled 6 melts of about 100 atoms (starting temperature 3200 to 3900 K) at 70 to 87 K/ps, with its pressure corrected to DFT's, to 45% of their starting temperature, and then to 300 K in a few ps. VASP, in r²SCAN+rVV10 without spin, then relaxed each glass's atoms and volume at 0 K. Springs kept the hot anions from pairing. So fast a quench leaves more disorder than a real glass has, and the composition may really crystallise or unmix.", "cell": "Number 2 of 6. One cell's values scatter about the glass's.", "atoms_in_the_cell": {"Al": 18, "Hf": 7, "O": 65, "Si": 8, "Ti": 4}, "structure": {"method": "A learned potential's quench, last relaxed in r²SCAN+rVV10 by our DFT code.", "cubic_cell_side_angstrom": 10.663, "positions_angstrom": {"Al": [[5.97, 2.96, 9.48], [5.16, 5.88, 8.48], [8.16, 4.86, 3.08], [1.29, 5.5, 10.55], [7.87, 0.83, 2.93], [9.25, 6.35, 0.45], [4.74, 2.5, 6.48], [8.48, 9.04, 9.4], [4.57, 1.16, 2.34], [3.46, 4.23, 9.9], [0.14, 0.87, 9.9], [6.26, 5.04, 0.91], [4.09, 7.27, 0.28], [9.33, 6.96, 5.22], [10.04, 2.56, 7.71], [7.05, 7.63, 1.57], [1.66, 2.52, 1.12], [2.13, 8.4, 2.23]], "Hf": [[3.23, 10.59, 5.03], [8.98, 2.93, 0.5], [10.51, 9.41, 4.08], [4.1, 8.73, 7.99], [0.52, 5.25, 3.09], [2.39, 7.26, 4.96], [7.23, 4.3, 6.42]], "O": [[0.27, 7.61, 4.9], [1.79, 3.76, 10.45], [1.72, 3.71, 2.46], [5.28, 0.47, 0.83], [10.54, 10.29, 5.76], [0.12, 0.65, 8.07], [2.45, 8.22, 8.88], [9.22, 1.74, 3.51], [6.71, 1.36, 9.44], [9.18, 6.23, 6.76], [4.29, 6.87, 4.46], [3.24, 3.36, 5.99], [3.14, 8.87, 6.18], [9.83, 9.96, 10.41], [6.11, 8.54, 5.56], [9.15, 10.11, 2.59], [1.9, 0.76, 9.91], [5.24, 4.77, 10.0], [9.43, 4.03, 2.13], [8.73, 3.89, 7.71], [8.64, 8.51, 4.77], [1.99, 9.18, 3.88], [8.3, 3.87, 4.66], [4.85, 6.85, 6.98], [0.25, 3.55, 4.48], [4.19, 2.55, 9.76], [0.1, 1.73, 0.9], [7.8, 5.92, 1.48], [7.89, 1.06, 1.09], [7.12, 9.51, 10.45], [5.83, 3.28, 7.67], [9.33, 6.02, 3.73], [3.32, 8.59, 1.05], [4.08, 2.91, 3.34], [0.53, 9.02, 1.87], [9.68, 2.23, 9.43], [3.48, 4.9, 8.22], [5.85, 3.2, 5.21], [6.71, 5.94, 5.32], [1.91, 6.79, 2.95], [9.45, 2.05, 6.15], [6.33, 4.46, 2.79], [3.08, 1.49, 1.39], [6.93, 5.63, 8.1], [1.96, 1.42, 4.48], [5.58, 6.73, 1.09], [0.21, 6.04, 1.15], [7.0, 3.51, 0.27], [9.25, 4.82, 10.14], [8.85, 8.01, 1.22], [0.6, 6.32, 9.14], [0.85, 3.65, 7.5], [6.7, 8.42, 3.01], [4.35, 10.59, 3.52], [4.39, 10.32, 9.04], [6.25, 1.87, 2.87], [8.66, 9.74, 7.83], [4.32, 0.86, 6.37], [8.69, 7.27, 9.56], [1.94, 5.15, 4.88], [3.01, 5.87, 0.08], [0.2, 8.59, 7.71], [7.22, 0.01, 4.33], [4.9, 7.42, 9.35], [1.79, 6.59, 6.89]], "Si": [[1.23, 7.45, 8.17], [10.17, 10.02, 7.31], [9.53, 2.72, 4.71], [5.66, 3.19, 3.59], [5.51, 7.02, 5.49], [9.75, 9.37, 1.28], [7.12, 9.1, 4.4], [6.74, 0.42, 0.06]], "Ti": [[2.14, 4.63, 6.88], [3.62, 0.8, 10.23], [2.26, 3.14, 4.26], [8.77, 5.67, 8.44]]}}, "density": {"method": "The volume that VASP's r²SCAN+rVV10 gave after the learned potential's quench.", "known_error": "It was 4% from the measured density (root mean square) in 45 oxide glasses and dense films.", "g_per_cm3": 4.37}, "thermal_conductivity": {"method": "Calculated by the harmonic theory of Allen and Feldman, in r²SCAN+rVV10 without spin, by our plane-wave PAW DFT code. That relaxed the cell's atoms again at its volume, to 0.003 eV/Å, and found its force constants by perturbation theory, at 500 eV and Γ. They were interpolated to 4×4×4 wavevectors, with the long-ranged forces of the Born charges. A mode's diffusivity sums its couplings to the others by the heat flux, and we gave that sum's delta function a Gaussian's standard deviation of 1.4 meV, which is four spacings of the lower half of the modes. The modes have Bose–Einstein statistics, and the structure is frozen at every temperature. Anharmonicity, the long free paths of sound waves, any electrons' heat and a film's interfaces are left out.", "known_error": "It usually reads low, and it failed its check on films. For about 55 bulk oxide glasses at room temperature, it gave a median 0.8 of the measured value, and 0.65 to 1.1 for eight in ten. About a quarter of those were measured as diffusivities, which we multiplied by our own heat capacities. For 19 oxide and nitride films the median was 0.8 too, but that range was 0.5 to 1.6, and it predicted the changes between one laboratory's films no better than assuming none. In–Zn and In–Ga–Zn oxides read 0.45 to 0.75, and no oxide of Hf or Zr could be checked. Other temperatures are nearly unchecked, and the cold values can be much lower still, as Si₃N₄'s was at 100 K.", "at_300_k_w_per_m_k": 0.962, "along_x_y_and_z_at_300_k_w_per_m_k": [0.958, 0.937, 0.991], "by_temperature_w_per_m_k": {"100 K": 0.404, "150 K": 0.607, "200 K": 0.762, "250 K": 0.877, "300 K": 0.962, "400 K": 1.07, "500 K": 1.14, "600 K": 1.18}}, "dielectric_response": {"method": "Perturbation theory in r²SCAN+rVV10 by our DFT code, on a shifted 2×2×2 mesh, with the ions' part from the harmonic modes at Γ. One soft mode can dominate that part in a cell.", "known_error": "These weren't themselves checked against measurements. In 356 oxide cells both constants were a median 2% above those of a method in VASP, whose static constant erred by about 25% against measured oxides. That one was 1.6 to 1.8 times too high for five of nine films with much La or Zr, and only 0.4 to 0.6 of the four highest measured constants, those of Nb₂O₅, SrTa₂O₆, LaLuO₃ and a bismuth borate.", "electronic_dielectric_constant": 3.19, "static_dielectric_constant": 9.89, "mean_born_charges_e": {"Al": 2.93, "Hf": 4.54, "O": -1.97, "Si": 3.35, "Ti": 4.23}}, "run_times": ["r²SCAN+rVV10 relaxation, perturbation theory with a field and Allen–Feldman sums in our DFT code (102 atoms): 470 s on 16 vCPUs (AMD EPYC)."]}